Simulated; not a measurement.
{"formula": "CaAu6In", "space_group": "Pm-3", "property": "optical response and colour of a metal", "method": {"name": "r²SCAN", "program": "dft", "known_error": "In our tests on 21 metals, its reflectance near 633 nm missed the measured one by 4 percentage points in the median, but by 19 to 28 in copper, TiN and AuAl₂, and in an earlier test by 38 in VN."}, "notes": ["The spectrum is that of independent particles, without local fields or spin–orbit coupling. The free electrons' damping isn't calculated, but taken as 0.1 eV. The transitions between bands are smeared by 0.1 eV, and their lifetimes, which would smooth peaks and dips, are left out.", "A reflectance is a flat surface's at normal incidence, and the colour is that of its mirror reflection in daylight. They and ε are means over polarisations. The film is free-standing and has that mean ε, and the sunlight is AM1.5G. The sphere is far smaller than the wavelength, and a value for a range is a mean over photon energy.", "r²SCAN puts the filled d bands of Au too high, so any transitions from them begin too low, in a true metal by some tenths of an eV.", "The lowest plasmon is taken as the first energy at which ε₁ rises through zero with an ε₂ under 2, or under 5 if that zero is sharp. The strongest peak of energy loss can lie far higher. Over 8 eV ε₁ often grazes zero, so the plasmon can be many eV wide, and another zero could have counted. Its energy hasn't been tested against measurement."], "structure": {"cell": {"a": 5.389}, "sites": [["Ca", "1a", 0, 0, 0], ["Au", "6f", 0.2511, 0, 0.5], ["In", "1b", 0.5, 0.5, 0.5]], "relaxed_in": "r²SCAN", "starting_structure": "a calculated one from the Alexandria database"}, "values": {"unscreened_plasma_energy_of_free_electrons_eV": 5.6, "lowest_plasmon_eV": 9.54, "interband_onset_eV": null, "reflectance_percent": {"450 nm": 49, "550 nm": 56, "633 nm": 64, "650 nm": 66}, "permittivity_at_633_nm": {"ε1": -9.0, "ε2": 12}, "interband_ε2": {"0.5 eV": 54, "0.75 eV": 44, "1 eV": 39, "1.25 eV": 41, "1.5 eV": 22, "2 eV": 11, "3 eV": 10, "5 eV": 5.1}, "plasmonic_quality_−ε1/ε2_at_633_nm": 0.74, "colour_CIELAB": {"L*": 80, "a*": 2, "b*": 8, "C*": 8}, "sunlight_absorbed_by_an_opaque_piece_percent": 33, "daylight_through_a_10_nm_film_percent": 34, "absorption_of_a_small_sphere_in_water_um2_per_um3": {"400 to 700 nm": 22, "700 to 1350 nm": 3.8}, "mean_interband_ε2_from_800_to_2500_nm": 40}, "ground_state": {"method": "r²SCAN", "program": "dft", "energy_above_hull_meV_per_atom": 93, "magnetic_order": "none"}, "notes_on_the_results": {"notes": ["The mean ε₁ first rises through zero at 6.01 eV, but with an ε₂ of 4.5 that is too damped to count as a plasmon. With such a loss a zero counts only if its width is under a fifth of its energy, and this one's width is 4.78 eV. The lowest zero that is sharp, or has little loss, is the plasmon at 9.54 eV.", "The mean ε₂ of the transitions between bands is already over 1 at 0.3 eV, the lowest energy that is looked at, so no onset is given. A clear window, in which it stays under 1 just above the plasmon, is looked for only where the plasmon lies under 5 eV.", "The absorption of a small sphere of it in water has no strong, clear peak between 0.5 and 5 eV, but rises to 89 μm² per μm³ by 5 eV. The sphere's plasmon needs ε₁ near −3.5 and a small ε₂."]}, "run_times": {"this_property": ["r²SCAN single point with independent-particle optics (8 atoms, 432 k-points, 121 bands, k·p interpolation between the k-points): 50 s on 4 vCPUs (Intel Xeon)."]}}